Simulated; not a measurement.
{"formula": "CeNbO4", "space_group": "C2/c", "property": "refractive index and optical absorption", "method": {"name": "r²SCAN+U by independent particles, moved to HSE06's gap, without excitons, local fields, phonons or spin–orbit coupling", "program": "dft", "known_error": "We have no test on magnets, and in our tests on 54 other crystals with direct gaps over 1.2 eV, it missed the refractive index measured below the gap by 3% on average."}, "notes": ["Spin–orbit coupling, which is left out, splits a partly filled f shell, and may change the gap and this spectrum markedly.", "The onsets share the error of HSE06's gap. We have no test on such magnets, and in our tests on 44 magnetic insulators of 3d metals HSE06 missed the measured gap by 0.7 eV on average.", "Coordinates of k are in the reciprocal axes of the conventional cell.", "The remaining notes are on the crystal's structure and ground state.", "In our tests on UO₂, CeO₂ and CeF₃, the gap in r²SCAN+U was about 1 to 3 eV too narrow (against the measured gaps in Chen and Kaltsoyannis, J. Phys. Chem. C 126, 11426, 2022; Lukens et al., Chemical Science, 2023; and Itoh et al., Journal of Luminescence, 2009).", "r²SCAN+U can choose the wrong magnetic order, or give one to a crystal that really has none."], "caution": "Some of these results are doubtful; see the notes after them.", "structure": {"cell": {"a": 7.322, "b": 11.452, "c": 5.206, "beta": 131.24}, "sites": [["Ce", "4e", 0, 0.1292, 0.25], ["Nb", "4e", 0, 0.6055, 0.25], ["O", "8f", 0.1519, 0.2946, 0.6617], ["O", "8f", 0.2388, 0.4666, 0.1856]], "relaxed_in": "r²SCAN+U (U = 1 eV on Ce)", "starting_structure": "a measured one from the Crystallography Open Database"}, "values": {"refractive_index_at_long_wavelengths": 2.07, "electronic_permittivity": 4.29, "refractive_index_at_589_nm": 2.12, "refractive_index_at_589_nm_by_polarisation": {"along b": 2.08, "nearly perpendicular to the bc plane": 2.11, "at 6° from c": 2.16}, "birefringence_at_long_wavelengths": 0.077, "birefringence_at_589_nm": 0.082, "abbe_number": 29, "onset_of_direct_absorption_at_1_per_μm_eV": 3.07, "onset_above_band_gap_eV": 0.16, "onset_of_direct_absorption_at_10_per_μm_eV": 6.19, "direct_absorption_at_589_nm_per_μm": 0, "efficiency_of_an_ideal_solar_cell_0.5_μm_thick_by_direct_absorption_percent": 3.7}, "measured": ["The measured optical gap is 3.25 eV, from a fit with excitons, not a Tauc plot, at room temperature, by diffuse reflectance, on a powder, taken here to be of the form with space group C2/c (Garg et al., arXiv:2401.13477, 2024).", "A measured optical gap includes the effect of vibrations, which usually narrow it, by as much as 1 eV in the widest gaps. The exciton's binding lowers it too, and only some calculations include that. It can lie above a calculated one where the gap is indirect or forbidden, or where it is read from a Tauc plot, which depends on the kind of transition that is assumed.", "Measured: electronic permittivity 4.38 (polycrystal, oscillator fit to infrared reflectivity)."], "ground_state": {"method": "r²SCAN+U", "program": "dft", "energy_above_hull_meV_per_atom": 0, "magnetic_order": "ferromagnetic", "kind_of_order_is_decided_in_this_method": false}, "notes_on_the_results": {"notes": ["Every transition is moved up by 1.57 eV, which makes the least direct gap 2.97 eV, as in HSE06. The band gap in HSE06 is 2.90 eV, and without phonons nothing is absorbed between the two.", "The transition across r²SCAN+U's least direct gap, at the zone-boundary point k = (0, 1, 0), is forbidden or nearly so: its Kane energy 2|p|²/m is under 0.01 eV. The first transition at that point whose mean Kane energy is 1 eV or more lies 2.96 eV higher.", "Some polarisation reaches 1 per μm at 3.03 eV, and at 3.16 eV all of them do, a spread of 0.13 eV. The first polarisation lies along b and the last at 29° from a, 90° apart.", "Up to 10 eV, the mean ε₂, smoothed, has peaks of 0.36 at 3.5 eV and 5.7 at 7.0 eV.", "Sunlight (AM1.5G) offers 2.4 mA/cm² above the band gap of 2.90 eV, of which a film 500 nm thick on a mirror, with no reflection at its front, absorbs 1.5 by direct transitions. With only the radiative loss of a perfect absorber with that gap, a film's efficiency would be 3.7%. That is as uncertain as the absorption near the edge.", "The shift exceeds the gap that it corrects, so the strength of the absorption near the edge is uncertain. Where that absorption is strong, the index is uncertain too, even at long wavelengths. In a magnet one shift for all transitions is crude, and those within an ion's own shell, which colour many such crystals, are missing. r²SCAN+U misplaces the f levels of Ce, so the transitions from or to them are unreliable.", "The remaining notes are on the crystal's structure and ground state.", "The magnetic order is undecided, since the lowest states are too close to rank with confidence.", "The gap depends on the order: in r²SCAN+U and on the same k-points, another state, with opposed spins and no net moment, has a gap that is 0.08 eV wider."]}, "run_times": {"this_property": ["HSE06 single point with band energies (12 atoms, 45 k-points, bands at 7 k-points, spin-polarised): 3.4 min on 16 vCPUs (AMD EPYC).", "r²SCAN+U single point with independent-particle optics, 2 runs (12 atoms, 256 k-points, spin-polarised): 35 s (1 k-point for the optics, 50 empty bands) and 8.7 min (70 empty bands) on 16 vCPUs (AMD EPYC).", "Together these used 3.4 vCPU-hours."]}}